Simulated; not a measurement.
{"formula": "CaBeNbN3", "space_group": "P2_1/m", "property": "electric field gradients and quadrupole couplings", "method": {"name": "r²SCAN", "program": "dft", "known_error": "In our tests on 74 crystals, 83 quadrupole couplings of various elements lay typically 10% from the measured ones, and within 25% four times in five, though small ones can be far off."}, "notes": ["The gradients are for atoms at rest. Vzz is the tensor's principal value of largest size. A coupling is the size of eQVzz/h, for the isotope's tabulated quadrupole moment Q (Stone, IAEA, INDC(NDS)-0833, 2021). A site's number counts its element's sites in the structure's order.", "The remaining notes are on the crystal's structure and ground state.", "The gap in r²SCAN is typically 20 to 30% too narrow, by our tests."], "structure": {"cell": {"a": 6.725, "b": 3.108, "c": 6.826, "beta": 104.74}, "sites": [["Ca", "2e", 0.1897, 0.25, 0.2222], ["Be", "2e", 0.0789, 0.25, 0.5985], ["Nb", "2e", 0.6662, 0.25, 0.1716], ["N", "2e", 0.1309, 0.25, 0.8542], ["N", "2e", 0.5486, 0.25, 0.8403], ["N", "2e", 0.8259, 0.25, 0.4706]], "relaxed_in": "r²SCAN", "starting_structure": "a calculated one from the Alexandria database"}, "values": {"sites": {"Ca": {"Vzz_1e21_V_per_m2": -1.61, "asymmetry": 0.5, "isotope": "43Ca", "quadrupole_coupling_size_MHz": 1.59, "highest_NQR_line_MHz": 0.332}, "Be": {"Vzz_1e21_V_per_m2": -0.195, "asymmetry": 0.15, "isotope": "9Be", "quadrupole_coupling_size_MHz": 0.25, "highest_NQR_line_MHz": 0.125}, "Nb": {"Vzz_1e21_V_per_m2": 6.4, "asymmetry": 0.57, "Vzz_axis": "at 46° to its shortest bond (to N)", "isotope": "93Nb", "quadrupole_coupling_size_MHz": 49.5, "highest_NQR_line_MHz": 8.03}, "N1": {"Vzz_1e21_V_per_m2": 0.57, "asymmetry": 0.18, "isotope": "14N", "quadrupole_coupling_size_MHz": 0.28, "highest_NQR_line_MHz": 0.223}, "N2": {"Vzz_1e21_V_per_m2": 0.72, "asymmetry": 0.09, "isotope": "14N", "quadrupole_coupling_size_MHz": 0.357, "highest_NQR_line_MHz": 0.275}, "N3": {"Vzz_1e21_V_per_m2": 1.41, "asymmetry": 0.73, "isotope": "14N", "quadrupole_coupling_size_MHz": 0.695, "highest_NQR_line_MHz": 0.648}}}, "ground_state": {"method": "r²SCAN", "program": "dft", "energy_above_hull_meV_per_atom": 34, "magnetic_order": "none"}, "notes_on_the_results": {"notes": ["By Löwdin's projections, Nb's d orbitals hold 3.38 electrons, and dxy + dx²−y² − (dxz + dyz)/2 − dz² is +0.07, with z along the axis of Vzz. These counts move charge from anions to cations, so they compare only between sites with like neighbours, and to about 0.03 electron. A positive imbalance makes Vzz more positive, but uneven p orbitals, which aren't counted, often outweigh it."]}, "run_times": {"this_property": ["r²SCAN single point with electric field gradients (12 atoms, 294 k-points): 17 s on 4 vCPUs (Intel Xeon).", "r²SCAN single point (12 atoms, 294 k-points): 25 s on 4 vCPUs (Intel Xeon).", "Together these used 2.8 vCPU-minutes."]}}